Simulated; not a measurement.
{"formula": "NiMn2Se3", "space_group": "P2_1/m", "property": "Bader charges", "method": {"name": "r²SCAN+rVV10, with Bader's analysis of the density", "program": "our DFT code", "known_error": "In our tests on over 100 crystals, our DFT code's and VASP's mean charges of an element differed by 0.01 e in the median, and by about 0.3 e at most, in perchlorates, where our DFT code's match a calculation with all the electrons."}, "notes": ["Sites are numbered by element in the order of the structure's list, and are given only where an element's atoms differ by 0.05 e or more.", "A Bader charge is not an oxidation state: in a salt it's usually smaller, and in an alloy it also counts how the atoms share the space.", "Our own script averages the atoms' charges, and gives any maximum of the density on a bond between two like atoms of a non-metal or metalloid to those atoms.", "Electrons between the atoms, as in an electride, count as an atom's unless the density has a maximum there.", "The remaining notes are on the crystal's structure and ground state.", "Without a U, r²SCAN+rVV10 can turn an insulating sulfide or selenide with moments into a metal, as r²SCAN did GaV₄S₈ in our tests, though most such metals had no gap in HSE06 either.", "r²SCAN+rVV10 can give a metal moments that are too large, or that the real one lacks, and can choose the wrong order.", "r²SCAN's large moments on Mn made several metals' volumes over 5% too large in our tests."], "caution": "The crystal's structure or ground state is in some doubt; see the notes after the results.", "values": {"mean_charges_e": {"Ni": 0.25, "Mn": 1.12, "Se": -0.83}, "charges_of_unlike_sites_e": {"Mn1": 1.08, "Mn2": 1.17, "Se1": -0.95, "Se2": -0.6, "Se3": -0.95}, "mean_basin_volumes_Å3": {"Ni": 11.9, "Mn": 11.8, "Se": 26.8}}, "structure": {"cell": {"a": 6.955, "b": 3.654, "c": 9.162, "beta": 84.11}, "sites": [["Ni", "2e", 0.0799, 0.25, 0.4187], ["Mn", "2e", 0.155, 0.25, 0.6965], ["Mn", "2e", 0.7319, 0.25, 0.0085], ["Se", "2e", 0.4363, 0.25, 0.8369], ["Se", "2e", 0.7348, 0.25, 0.5009], ["Se", "2e", 1.075, 0.25, 0.1619]], "relaxed_in": "r²SCAN+rVV10", "starting_structure": "a calculated one from the Open Quantum Materials Database"}, "ground_state": {"method": "r²SCAN+rVV10", "program": "our DFT code", "energy_above_hull_meV_per_atom": 104, "magnetic_order": "antiferromagnetic", "kind_of_order_is_decided_in_this_method": false}, "notes_on_the_results": {"notes": ["The remaining notes are on the crystal's structure and ground state.", "The crystal's relaxation moved far from the starting structure.", "The crystal's strongest bonds, judged by their lengths, formed layers before its relaxation, and now form a three-dimensional network.", "The magnetic order is undecided, since the lowest states are too close to rank with confidence.", "Against the structure on which the magnetic orders were first compared, the lowest one's relaxation strains the crystal by up to 1.3% and shifts atoms by up to 0.14 Å."]}, "run_times": {"this_property": ["Our DFT code, r²SCAN+rVV10 single point with Bader charges (24 atoms, 192 k-points, spin-polarised): 3.8 min on 16 vCPUs (AMD EPYC)."]}}